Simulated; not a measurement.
{"formula": "HfSnF6", "space_group": "Fm-3m", "property": "shifts of the vibrations at Γ with pressure", "method": {"name": "harmonic modes at Γ, from force constants by perturbation theory in r²SCAN, in cells with 2% less and more volume, with the shape and atoms relaxed", "program": "The DFT code, with our own scripts for the modes and their slopes", "known_error": "In our tests on 14 insulators without moments, half of 62 measured slopes, all under 10 cm⁻¹ per GPa, were met within 0.4, and nine in ten within 1.1."}, "notes": ["A Grüneisen parameter is −d ln ν/d ln V, and a slope is that times the frequency over the bulk modulus, both at zero pressure and 0 K.", "A line whose frequency is imaginary or zero is given no shift.", "In our tests, two codes' Grüneisen parameters differed by up to 0.15 for lines above 170 cm⁻¹, and mostly by up to 0.4 for those from 90 to 150, and none under 90 was compared. For a line near 90 cm⁻¹ that pressure softens fast, they were −5.9 and −4.4.", "Polar modes are taken at their transverse frequencies.", "A negative frequency is an imaginary one.", "The values leave out spin–orbit coupling.", "The remaining notes are on the crystal's structure and ground state.", "The gap of a halide in r²SCAN is typically 25 to 35% too narrow, by our tests.", "With spin–orbit coupling a gap in r²SCAN is usually too narrow, so it needn't be nearer the real one than the gap without."], "caution": "Some of these results are doubtful; see the notes after them.", "values": {"highest_mode_slope_cm-1_per_GPa": 11.2, "highest_mode_gruneisen_parameter": 0.99, "least_gruneisen_parameter_of_modes_from_50_cm-1": -4.2, "modes": [{"frequency_cm-1": -16, "symmetry": "T1g", "allowed_in": "neither Raman nor infrared", "gruneisen_parameter": null, "slope_cm-1_per_GPa": null, "kinetic_energy_and_motion": "F 100%; turns HfF₆ groups"}, {"frequency_cm-1": 99, "symmetry": "T1u", "allowed_in": "infrared", "gruneisen_parameter": 3.7, "slope_cm-1_per_GPa": 6.8, "kinetic_energy_and_motion": "Sn 64%, F 31%"}, {"frequency_cm-1": 101, "symmetry": "T2u", "allowed_in": "neither Raman nor infrared", "gruneisen_parameter": -4.2, "slope_cm-1_per_GPa": -7.7, "kinetic_energy_and_motion": "F 100%; bends HfF₆ groups"}, {"frequency_cm-1": 171, "symmetry": "T1u", "allowed_in": "infrared", "gruneisen_parameter": -0.78, "slope_cm-1_per_GPa": -2.4, "kinetic_energy_and_motion": "F 64%, Hf 31%; bends HfF₆ groups"}, {"frequency_cm-1": 216, "symmetry": "T2g", "allowed_in": "Raman", "gruneisen_parameter": -0.56, "slope_cm-1_per_GPa": -2.2, "kinetic_energy_and_motion": "F 100%; bends HfF₆ groups"}, {"frequency_cm-1": 382, "symmetry": "T1u", "allowed_in": "infrared", "gruneisen_parameter": 1.33, "slope_cm-1_per_GPa": 9.3, "kinetic_energy_and_motion": "F 77%, Hf 22%; stretches Hf–F antisymmetrically"}, {"frequency_cm-1": 473, "symmetry": "Eg", "allowed_in": "Raman", "gruneisen_parameter": 1.46, "slope_cm-1_per_GPa": 12.6, "kinetic_energy_and_motion": "F 100%; stretches Hf–F antisymmetrically"}, {"frequency_cm-1": 618, "symmetry": "A1g", "allowed_in": "Raman", "gruneisen_parameter": 0.99, "slope_cm-1_per_GPa": 11.2, "kinetic_energy_and_motion": "F 100%; stretches Hf–F symmetrically"}], "bulk_modulus_GPa": 55}, "structure": {"cell": {"a": 8.804}, "sites": [["Hf", "4a", 0, 0, 0], ["Sn", "4b", 0.5, 0.5, 0.5], ["F", "24e", 0.2277, 0, 0]], "relaxed_in": "r²SCAN", "starting_structure": "a calculated one, made by putting other elements into a structure from the Materials Project or the Crystallography Open Database and relaxing it with the learned potential PET-OMat"}, "ground_state": {"method": "r²SCAN", "program": "dft", "energy_above_hull_meV_per_atom": 75, "magnetic_order": "none"}, "notes_on_the_results": {"notes": ["The lowest frequency is too near zero to tell whether the crystal would distort, since for such a vibration a real one under 29 cm⁻¹ can't be told from an imaginary one.", "Its harmonic spectrum, by frozen waves, has a mode of 73i cm⁻¹ at X, so the crystal may distort at 0 K, and all of this is for the undistorted structure.", "The remaining notes are on the crystal's structure and ground state.", "The crystal lies 75 meV per atom above another structure of this formula, one built by analogy with a form of ZrSnF₆, in space group P2/c."]}, "run_times": {"this_property": ["r²SCAN relaxation in a fixed cell, 3 runs (8 atoms, 6×6×6 k-mesh): from 9 s (1 step) to 14 s (3 steps) on 4 vCPUs (AMD EPYC), summing to 34 s.", "r²SCAN DFPT Γ-point phonons with their ground state, 3 runs (8 atoms, 4×4×4 k-mesh): 45 to 48 s each on 4 vCPUs (Intel Xeon), summing to 2.3 min.", "Together these used 12 vCPU-minutes."]}}